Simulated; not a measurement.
{"formula": "IrSn2", "space_group": "Fm-3m", "property": "surface energy and work function", "of": {"face": "(1 1 0)", "termination": "half a plane of IrSn2, with IrSn2 at 2.25 Å beneath it as cut"}, "method": {"name": "r²SCAN on a slab", "program": "dft", "known_error": "In our r²SCAN tests, work functions were 0.2 eV too low on average and up to 0.7 (37 faces of 16 crystals), and five elements' mean surface energies within 21% of measurement; compounds' are untested."}, "notes": ["The surface stress is rough: in our test on one face of a metal, it went from 0.8 to 1.9 N/m with the mesh and the thickness.", "The cut leaves half of one plane on each side, and a face that ends in a whole plane can have very different values.", "The cut breaks 17.4 Sn–Sn (3.18 Å) and 14.0 Ir–Sn (2.76 Å) bonds per nm², for the two new faces together.", "The slab is bare and stoichiometric. A learned potential (PET-OMat) chose its cut and starting positions, from which r²SCAN relaxed it. A reconstruction may have been missed, and no other thickness was tried.", "The values leave out spin–orbit coupling."], "caution": "The crystal's structure or ground state is in some doubt; see the notes after the results.", "values": {"surface_energy_J_per_m2": 0.97, "work_function_eV": 4.51, "tensile_surface_stress_averaged_over_directions_N_per_m": 1.5, "outer_atoms_move_out_from_slab_middle_A": {"Ir": -0.24, "Sn": -0.12}}, "structure": {"cell": {"a": 6.367}, "sites": [["Ir", "4a", 0, 0, 0], ["Sn", "8c", 0.25, 0.25, 0.25]], "relaxed_in": "r²SCAN", "starting_structure": "a measured one from the Crystallography Open Database", "slab": {"atoms": 42, "thickness_A": 15.8, "surface_cell": {"a": 4.5, "b": 12.73, "gamma": 90.0}}}, "ground_state": {"method": "r²SCAN", "program": "dft", "energy_above_hull_meV_per_atom": 0, "magnetic_order": "none"}, "notes_on_the_results": {"notes": ["Another cut of this face gives 1.01 J/m².", "The remaining notes are on the crystal's structure and ground state.", "Learned potentials relaxed some other structures of this formula and put them higher, and DFT didn't calculate them, so one may still be lower."]}, "run_times": {"this_property": ["The learned potential PET-OMat, first guess at the structure, which DFT may not use (3 atoms): 8 s on 4 vCPUs (AMD EPYC).", "The learned potential PET-OMat, screening and relaxations of candidate slabs, 3 runs (at most 112 atoms): from 29 s (1 face) to 85 s (8 faces) on 16 vCPUs, summing to 2.6 min.", "r²SCAN relaxation in a fixed cell, 5 runs (cell with vacuum): from 21 s (12 atoms, 64 k-points, 3 steps) to 7.4 min (42 atoms, 24 k-points, 4 steps) on 16 vCPUs (AMD EPYC), summing to 19 min.", "r²SCAN single point, 5 runs: from 26 s (12 atoms, 144 k-points, cell with vacuum) to 69 s (6 atoms, 1,701 k-points) on 4 vCPUs (Intel Xeon), summing to 3.8 min.", "r²SCAN single point, 5 runs: from 43 s (15 atoms, 144 k-points, cell with vacuum) to 3.6 min (42 atoms, 60 k-points, cell with vacuum) on 16 vCPUs (AMD EPYC), summing to 7.5 min.", "Together these used 7.9 vCPU-hours.", "These runs were for 5 cuts of its faces together."]}}